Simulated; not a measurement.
{"formula": "Ta2RuPt", "space_group": "P4/mmm", "property": "optical response and colour of a metal", "method": {"name": "r²SCAN", "program": "dft", "known_error": "In our tests on 21 metals, its reflectance near 633 nm missed the measured one by 4 percentage points in the median, but by 19 to 28 in copper, TiN and AuAl₂, and in an earlier test by 38 in VN."}, "notes": ["The spectrum is that of independent particles, without local fields or spin–orbit coupling. The free electrons' damping isn't calculated, but taken as 0.1 eV. The transitions between bands are smeared by 0.1 eV, and their lifetimes, which would smooth peaks and dips, are left out.", "A reflectance is a flat surface's at normal incidence, and the colour is that of its mirror reflection in daylight. They and ε are means over polarisations. The film is free-standing and has that mean ε, and the sunlight is AM1.5G. The sphere is far smaller than the wavelength, and a value for a range is a mean over photon energy. The dip is the lowest clear local minimum from 390 to 750 nm, and its place is only rough.", "The lowest plasmon is taken as the first energy at which ε₁ rises through zero with an ε₂ under 2, or under 5 if that zero is sharp. The strongest peak of energy loss can lie far higher. Over 8 eV ε₁ often grazes zero, so the plasmon can be many eV wide, and another zero could have counted. Its energy hasn't been tested against measurement."], "structure": {"cell": {"a": 4.065, "c": 3.851}, "sites": [["Ta", "2e", 0, 0.5, 0.5], ["Ru", "1a", 0, 0, 0], ["Pt", "1c", 0.5, 0.5, 0]], "relaxed_in": "r²SCAN", "starting_structure": "a calculated one from the Alexandria database"}, "values": {"unscreened_plasma_energy_of_free_electrons_eV": 7.01, "least_unscreened_plasma_energy_over_polarisations_eV": 6.95, "polarisation_of_plasmon_and_onset": "none, as they are those of the mean ε", "lowest_plasmon_eV": 14.26, "interband_onset_eV": null, "reflectance_percent": {"450 nm": 57, "550 nm": 55, "633 nm": 50, "650 nm": 49}, "permittivity_at_633_nm": {"ε1": 9.3, "ε2": 21}, "dip_in_reflectance": {"wavelength_nm": 740, "reflectance_percent": 48}, "interband_ε2": {"0.5 eV": 68, "0.75 eV": 21, "1 eV": 14, "1.25 eV": 11, "1.5 eV": 14, "2 eV": 22, "3 eV": 22, "5 eV": 11}, "colour_CIELAB": {"L*": 79, "a*": -4, "b*": -2, "C*": 4}, "sunlight_absorbed_by_an_opaque_piece_percent": 37, "daylight_through_a_10_nm_film_percent": 16, "width_of_hyperbolic_range_eV": 0.0, "absorption_of_a_small_sphere_in_water_um2_per_um3": {"400 to 700 nm": 10, "700 to 1350 nm": 6.6}, "mean_interband_ε2_from_800_to_2500_nm": 20}, "ground_state": {"method": "r²SCAN", "program": "dft", "energy_above_hull_meV_per_atom": 49, "magnetic_order": "none"}, "notes_on_the_results": {"notes": ["The free electrons' plasma energy is 7.01 eV (7.0 across c and 7.1 along c). The mean ε₁ first rises through zero at 1.52 eV, but with an ε₂ of 16 that is too damped to count as a plasmon. The lowest zero that is sharp, or has little loss, is the plasmon at 14.26 eV.", "Up to 8 eV, the mean ε₂ of the transitions between bands has a local peak of 29 at 2.4 eV. It is already over 1 at 0.3 eV, the lowest energy that is looked at, so no onset is given. A clear window, in which it stays under 1 just above the plasmon, is looked for only where the plasmon lies under 5 eV.", "At 633 nm, depending on the polarisation, it reflects 51% across c and 48% along c, a contrast of 3 points.", "Between 0.5 and 5 eV, a small sphere of it in water absorbs with its most prominent peak at 1.45 eV, where its cross-section for each volume is 10 μm² per μm³ and ε is −4.7 + 12i for the polarisation that absorbs most. By 5 eV that cross-section has risen further, to 45. The sphere's plasmon needs ε₁ near −3.5 and a small ε₂.", "From 2.75 eV to 5.66 eV, ε₁ is negative for one polarisation and positive for another, and that is the widest of several such stretches. But to count as hyperbolic it has to be larger in size than ε₂ in both, and no such range is 0.05 eV wide. Within that stretch it comes nearest at 3.72 eV, where ε is −4.5 + 14i across c and 2.9 + 14i along c."]}, "run_times": {"this_property": ["r²SCAN single point with independent-particle optics (4 atoms, 896 k-points, 448-point k-mesh for the optics, 72 bands, k·p interpolation between the k-points): 1.7 min on 4 vCPUs (Intel Xeon)."]}}